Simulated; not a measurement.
{"formula": "Ge3N4", "space_group": "Fd-3m", "property": "relaxed structure and ground state", "method": {"name": "optB88-vdW", "program": "VASP 6.6.1", "in_general": "The crystal is relaxed with density functional theory in VASP, a plane-wave PAW code, using optB88-vdW, a nonlocal van der Waals functional, with spin. DFT starts from a learned potential's guess (PET-MAD or PET-OMat) where that lies near the starting structure, and from the starting structure too where the guess goes far. A few collinear magnetic orders are tried wherever a moment survives, and the relaxation keeps the starting symmetry unless such an order lowers it. All this is at 0 K, for perfectly ordered crystals, without zero-point energy, spin–orbit coupling or a Hubbard U. VASP gives the energies, forces and stresses, and our own optimiser moves the atoms and the cell, with the stress corrected for the finite cutoff."}, "values": {"volume_Å3_per_atom": 10.24, "density_g_per_cm3": 6.35, "formation_energy_eV_per_atom": -0.04, "band_gap_eV": 1.87, "least_direct_gap_eV": 1.89, "magnetic_order": "none"}, "structure": {"origin_choice": 2, "cell": {"a": 8.308}, "sites": [["Ge", "8a", 0.125, 0.125, 0.125], ["Ge", "16d", 0.5, 0.5, 0.5], ["N", "32e", 0.2583, 0.2583, 0.2583]], "relaxed_in": "optB88-vdW", "starting_structure": "a calculated one from the Materials Project", "before_relaxation": {"space_group": "Fd-3m", "origin_choice": 2, "cell": {"a": 8.312}, "sites": [["Ge", "8a", 0.125, 0.125, 0.125], ["Ge", "16d", 0.5, 0.5, 0.5], ["N", "32e", 0.2582, 0.2582, 0.2582]]}}, "notes_on_the_results": {"notes": ["Relaxed Ge₃N₄: space group Fd-3m, 14 atoms in the primitive cell, 10.24 Å³ per atom, 6.35 g/cm³", "Neighbours: Ge1 has 4 N at 1.92 Å [GeN₄ tetrahedron]. Ge2 has 6 N at 2.01 Å [GeN₆ octahedron, angles 86 to 94°]. N has 4 Ge (1 at 1.92 and 3 at 2.01 Å). The shortest Ge–Ge distance is 2.94 Å.", "Formation energy: −0.040 eV per atom, from Ge (space group Fd-3m) and N₂ molecules.", "Magnetism: no moments survive from a start with parallel spins.", "Band gap (optB88-vdW): 1.87 eV, indirect, from a point near k = (0.57, 0.57, 0) to Γ. The least direct gap is 1.89 eV, at Γ. Here k is in the reciprocal axes of the conventional cell."]}, "run_times": {"this_calculation": ["VASP, optB88-vdW single point, 2 runs (14 atoms): 41 s (5×5×5 k-mesh) and 72 s (4×4×4 k-mesh, spin-polarised, light settings) on 16 vCPUs.", "The learned potential PET-OMat, finite-difference Hessian to precondition DFT's relaxation (14 atoms): 7 s on 4 vCPUs (AMD EPYC).", "VASP, optB88-vdW relaxation (14 atoms, 4×4×4 k-mesh, 3 steps): 1.7 min on 16 vCPUs (AMD EPYC).", "VASP, optB88-vdW single point with band energies (14 atoms, 4×4×4 k-mesh, bands at 41 k-points): 1.8 min on 16 vCPUs (Intel Xeon).", "Together these used 86 vCPU-minutes."]}}